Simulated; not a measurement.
{"formula": "CaZrSi2O7", "space_group": "C2", "property": "quasiparticle band gap", "method": {"name": "G₀W₀ from r²SCAN, without phonons or spin–orbit coupling, but for the values that name the coupling", "program": "dft", "known_error": "In our tests on 47 oxides of early transition metals, G₀W₀ from r²SCAN was nearly always too wide: by 0.3 eV on average against ten band gaps, and by 1.2 against 37 edges of absorption. With Ti, V or Cr that is probably partly because our basis is incomplete."}, "notes": ["For the gap with spin–orbit coupling, each band edge is moved as the coupling moves it in r²SCAN.", "Excitons absorb light below this gap: by some tens of meV in a covalent semiconductor, by up to several tenths of an eV in an oxide, and by 1 to 4 eV where molecular ions or separate groups, such as NO₂⁻ or VO₄³⁻, hold them.", "The DFT code gives the quasiparticle levels, and our own scripts extrapolate them in plane waves and k-points and interpolate them onto a denser mesh of k-points.", "Coordinates of k are in the reciprocal axes of the conventional cell."], "caution": "Some of these results are doubtful; see the notes after them.", "values": {"band_gap_eV": 7.79, "gap_type": "indirect, but nearly direct", "valence_top_at": "zone-boundary point k = (0, 0, 0.5)", "conduction_bottom_at": "Γ", "least_direct_gap_eV": 7.83, "least_direct_gap_at": "Γ", "numerical_error_eV": 0.08, "quasiparticle_weight_at_valence_top": 0.79, "quasiparticle_weight_at_conduction_bottom": 0.82, "gap_between_the_same_states_in_r²SCAN_eV": 5.42, "gap_between_the_same_states_with_bare_exchange_eV": 16.3, "band_gap_with_spin_orbit_eV": 7.79, "least_direct_gap_with_spin_orbit_eV": 7.83}, "structure": {"cell": {"a": 6.855, "b": 8.675, "c": 4.69, "beta": 101.52}, "sites": [["Ca", "2a", 0, 0, 0], ["Zr", "2a", 0, 0.6084, 0], ["Si", "4c", 0.2132, 0.2858, 0.4186], ["O", "2b", 0, 0.2338, 0.5], ["O", "4c", 0.1247, 0.7929, 0.2802], ["O", "4c", 0.1909, 0.4469, 0.2366], ["O", "4c", 0.235, 0.6464, 0.7872]], "relaxed_in": "r²SCAN", "starting_structure": "a measured one from the Crystallography Open Database"}, "ground_state": {"method": "r²SCAN", "program": "dft", "energy_above_hull_meV_per_atom": 9, "band_gap_eV": 5.37, "magnetic_order": "none"}, "notes_on_the_results": {"notes": ["Those differ slightly, which adds to the error of any difference between the runs, and can by itself fail a check.", "Other k-points, in another valley or along a flat band, lie so near an edge in energy that whether the gap is direct is too close to tell. Taken at face value, the valence band is 0.04 eV lower at Γ than at the zone-boundary point k = (0, 0, 0.5).", "In r²SCAN the valence-band top is at Γ, where G₀W₀'s band is too near its own top to tell which is higher.", "In r²SCAN the conduction-band bottom lies elsewhere, at the zone-boundary point k = (0, 1, 0). G₀W₀ puts the band there 0.05 eV above its own bottom.", "On 36 k-points, with the screening and the empty bands cut off at 100 eV, G₀W₀'s gap is an unconverged 7.41 eV. Extrapolating the mesh, from 16 and 36 points, changes that by 0.00 eV. Extrapolating the basis, by runs with harder PAW files and cutoffs of up to 260 eV on a coarser mesh, and by a remainder that is fitted to higher cutoffs in small cells, changes it by +0.39 eV. The numerical error is about ±0.08 eV, mostly from the basis.", "Leaving out phonons usually makes so wide a gap wider than the real one, but G₀W₀ itself can fall short here, and the two errors then partly cancel: against measured gaps with the phonons' narrowing removed, G₀W₀ from r²SCAN was 0.3 eV too narrow in MgO and 0.9 in LiF.", "Spin–orbit coupling changes r²SCAN's gap by under 0.02 eV."]}, "run_times": {"this_property": ["G₀W₀@r²SCAN quasiparticle energies with their ground state, 3 runs (11 atoms, 346 bands, 100 eV screening cutoff): from 12 s (2×2×2 k-mesh) to 79 s (36 k-points) on 4 vCPUs (Intel Xeon), summing to 2.0 min.", "G₀W₀@r²SCAN quasiparticle energies with their ground state, 2 runs (11 atoms, 2×2×2 k-mesh): 1.9 min (370 bands, 105 eV screening cutoff) and 4.8 min (694 bands, 165 eV screening cutoff) on 4 vCPUs (Intel Xeon).", "G₀W₀@r²SCAN quasiparticle energies with their ground state (11 atoms, 2×2×2 k-mesh, 1,337 bands, 260 eV screening cutoff): 7.8 min on 16 vCPUs (Intel Xeon).", "r²SCAN single point with band energies (11 atoms, 75 k-points, bands at 11 k-points): 14 s on 4 vCPUs (Intel Xeon).", "r²SCAN+SOC single point with band energies (11 atoms, 75 k-points, with a search for the band edges over many further k-points): 17 s on 16 vCPUs (Intel Xeon).", "Together these used 2.7 vCPU-hours."]}}